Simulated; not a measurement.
{"formula": "BaBr2", "space_group": "P-62m", "property": "Seebeck coefficient against doping and temperature", "of": {"carriers": "electrons"}, "method": {"name": "Boltzmann equation at a constant relaxation time, on r²SCAN's bands with spin–orbit coupling and without rVV10", "program": "The DFT code and BoltzTraP2 26.3.1", "known_error": "In our only tests with gaps over 1 eV in r²SCAN, on three oxides and TiCoSb, whose gaps reach 2.2 eV, it fell short of all 14 measured coefficients, typically by a third."}, "notes": ["BoltzTraP2 interpolated the bands from 48 k-points that symmetry leaves distinct, and misses further points near the edges by about 2 meV.", "Each mass is that of one parabolic band with as many electrons and the same conductivity or Seebeck coefficient.", "The values without an axis are for grains of all orientations side by side.", "While one sign of carrier conducts, the coefficient depends on how the relaxation time changes with energy, and not on its length. The second set of values has scattering in proportion to the density of states, which in doped crystals missed measurements by more, nearly always falling short, and sometimes had the wrong sign.", "The highest power factor is sought among the dopings of 10¹⁷ to 10²¹ per cm³ that give the coefficient the carriers' own sign, and leave the Fermi level within 0.5 eV of the gap.", "Doping only moves the Fermi level in the static crystal's bands, which is crude at 10²¹ per cm³. Phonon drag and polarons are left out, and whether the crystal can be so doped or so heated isn't calculated.", "The remaining notes are on the crystal's structure and ground state.", "The gap of a halide in r²SCAN+rVV10 is typically 25 to 35% too narrow, by our tests."], "caution": "Some of these results are doubtful; see the notes after them.", "structure": {"cell": {"a": 8.482, "c": 4.826}, "sites": [["Ba", "1a", 0, 0, 0], ["Ba", "2d", "1/3", "2/3", 0.5], ["Br", "3f", 0.4093, 0, 0], ["Br", "3g", 0.7435, 0, 0.5]], "relaxed_in": "r²SCAN+rVV10", "starting_structure": "a calculated one from the Materials Cloud three-dimensional crystals database, as copied in the data set Massive Atomic Diversity"}, "values": {"net_doping_per_cm3": [1e+18, 1e+19, 1e+20, 1e+21], "seebeck_coefficient_microvolt_per_K": {"300 K": [-422, -230, -78, null], "600 K": [-512, -316, -138, null], "900 K": [-566, -369, -183, null]}, "seebeck_coefficient_with_scattering_by_density_of_states_microvolt_per_K": {"300 K": [-372, -185, -51, null], "600 K": [-463, -268, -99, null], "900 K": [-515, -319, -138, null]}, "seebeck_coefficient_by_axis_microvolt_per_K": {"a": {"300 K": [-421, -229, -77, null], "600 K": [-511, -315, -137, null], "900 K": [-564, -367, -181, null]}, "c": {"300 K": [-423, -231, -79, null], "600 K": [-515, -318, -141, null], "900 K": [-570, -372, -186, null]}}, "conductivity_over_relaxation_time_1e18_per_ohm_m_s": {"300 K": [0.048, 0.48, 4.7, null], "600 K": [0.047, 0.47, 4.6, null], "900 K": [0.046, 0.46, 4.5, null]}, "conductivity_over_relaxation_time_by_axis_1e18_per_ohm_m_s": {"a": {"300 K": [0.045, 0.45, 4.3, null], "600 K": [0.043, 0.43, 4.2, null], "900 K": [0.042, 0.42, 4.1, null]}, "c": {"300 K": [0.055, 0.55, 5.4, null], "600 K": [0.054, 0.54, 5.4, null], "900 K": [0.054, 0.53, 5.3, null]}}, "fermi_level_above_the_conduction_band_bottom_eV": {"300 K": [-0.06, 0.01, 0.13, null], "600 K": [-0.18, -0.05, 0.11, null], "900 K": [-0.32, -0.13, 0.08, null]}, "conductivity_mass_in_electron_masses": {"300 K": [0.58, 0.58, 0.6, null], "600 K": [0.6, 0.6, 0.62, null], "900 K": [0.62, 0.62, 0.63, null]}, "seebeck_mass_in_electron_masses": {"300 K": [0.57, 0.57, 0.58, null], "600 K": [0.58, 0.58, 0.59, null], "900 K": [0.59, 0.59, 0.59, null]}, "highest_power_factor_over_relaxation_time_1e10_W_per_m_K2_s": {"300 K": 3.2, "600 K": 8.8, "900 K": 16}, "doping_at_that_power_factor_per_cm3": {"300 K": 4e+19, "600 K": 1e+20, "900 K": 2e+20}, "seebeck_coefficient_at_that_power_factor_microvolt_per_K": {"300 K": -129, "600 K": -131, "900 K": -135}, "gap_of_these_bands_eV": 4.14}, "ground_state": {"method": "r²SCAN+rVV10", "program": "dft", "energy_above_hull_meV_per_atom": 0, "magnetic_order": "none"}, "notes_on_the_results": {"notes": ["The bands have a gap of 4.14 eV, against a gap of 4.32 eV without spin–orbit coupling.", "Within 0.3 eV of their bottom, the conduction bands have minima at Γ (one valley).", "A null Seebeck coefficient at one doping is where the Fermi level would lie over 0.5 eV beyond the gap, which wasn't calculated."]}, "run_times": {"this_property": ["r²SCAN single point, 2 runs (9 atoms): 7 s (45 k-points) and 13 s (200 k-points) on 4 vCPUs (AMD EPYC).", "r²SCAN single point with band energies, 2 runs (9 atoms, 45 k-points): 8 s (bands at 3 k-points) and 17 s (bands at 49 k-points) on 4 vCPUs (AMD EPYC).", "r²SCAN+SOC single point with band energies, 2 runs (9 atoms, 45 k-points): 13 s (bands at 25 k-points) and 16 s (bands at 44 k-points) on 16 vCPUs (AMD EPYC).", "r²SCAN+SOC single point with band energies (9 atoms, 45 k-points, bands at 3 k-points): 11 s on 4 vCPUs (AMD EPYC).", "BoltzTraP2, band interpolation and Boltzmann transport (9 atoms, 26 bands, 48 irreducible k-points): 7 s on 4 vCPUs (AMD EPYC).", "BoltzTraP2, band interpolation and search for valleys (9 atoms, 26 bands, 48 irreducible k-points): 3 s on 4 vCPUs (AMD EPYC).", "Together these used 12 vCPU-minutes."]}}